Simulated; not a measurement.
{"formula": "CdS", "space_group": "P6_3mc", "property": "the elastic constants, and the bulk, shear and Young's moduli, in a hybrid", "method": {"name": "small strains in a hybrid, starting from the crystal as relaxed in r²SCAN0", "program": "dft", "run_in": "r²SCAN0", "as_run": ["The DFT code strained the relaxed crystal in r²SCAN0. Its stresses are corrected for a coarse k-mesh by runs of r²SCAN."], "in_general": "The crystal is strained slightly along each independent direction, in the hybrid that relaxed it and its own magnetic order. Each cell's atoms are relaxed on a coarse k-mesh, and r²SCAN's change of stress on a fine one corrects for that, except in a magnetic or correlated insulator, or where a strain nearly closes r²SCAN's gap. The moduli are Hill's means at 0 K. The DFT code relaxes the crystal and each strained cell's atoms, and gives the stresses. Our own scripts combine them and fit the constants."}, "notes": ["The DFT code strained the relaxed crystal in r²SCAN0. Its stresses are corrected for a coarse k-mesh by runs of r²SCAN."], "values": {"bulk_modulus_in_GPa": 64, "shear_modulus_in_GPa": 18, "Young's_modulus_in_GPa": 49}, "structure": {"cell": {"a": 4.151, "c": 6.736}, "sites": [["Cd", "2b", "1/3", "2/3", 0], ["S", "2b", "1/3", "2/3", 0.3772]], "relaxed_in": "r²SCAN0", "starting_structure": "a measured one from the Crystallography Open Database"}, "notes_on_the_results": {"notes": ["Elastic constants in GPa (atoms relaxed under strains of about 1%, x along a and y in the plane of a and b): C₁₁ = 89.6, C₁₂ = 54.8, C₁₃ = 47.6, C₃₃ = 97.3, C₄₄ = 15.9.", "A polycrystal, by Hill's mean: bulk modulus 64.0 GPa, shear modulus 18.0 GPa, Young's modulus 49.4 GPa, Poisson's ratio 0.37.", "Held at the hybrid's lattice and not its own, and with its atoms relaxed, r²SCAN gives a bulk modulus of 63.3 GPa and a shear modulus of 16.4 GPa."]}, "run_times": {"this_calculation": ["r²SCAN relaxation in a fixed cell for the elastic constants, 5 runs (4 atoms, 245 k-points): from 4 s (1 step) to 20 s (3 steps) on 4 vCPUs (AMD EPYC), summing to 60 s.", "r²SCAN0 relaxation in a fixed cell for the elastic constants, 4 runs (4 atoms, 75 k-points): from 20 s to 45 s (both of those: 2 steps) on 16 vCPUs (AMD EPYC), summing to 2.0 min.", "r²SCAN single point for the elastic constants, 8 runs (4 atoms): from 2 s (75 k-points) to 5 s (245 k-points) on 4 vCPUs (AMD EPYC), summing to 25 s.", "Together these used 38 vCPU-minutes."]}}